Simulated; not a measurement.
{"formula": "RbPuSnS3", "space_group": "P2_1/m", "property": "orbital make-up of the electronic states", "method": {"name": "r²SCAN+rVV10, with Löwdin's projections of the states", "program": "our DFT code", "known_error": "In our tests on 61 crystals, our DFT code and VASP agreed within 0.05 eV on a centre and 1 point on a share nine times in ten, but another choice of orbitals often changes a share by 10 to 60% of itself, and typically moves a centre by 0.1 eV, or by 0.3 for an early metal's d and 0.7 for a metal's p."}, "notes": ["Our DFT code projects the states on free atoms' orbitals, made orthogonal by Löwdin's method, and our own script averages over energy, so counts and shares are approximate.", "A shell's centre is the mean energy of the middle 80% of its filled states, over all its element's atoms, and its marks are the means around their 10% and 90% points. Its count includes its share of the bonds, so a formally empty shell has one too.", "Energies are from the valence-band top, and states are counted down to −12 eV, or −17 for Rb 4p, Pu 6d, Sn 5s, Sn 5p and S 3p. A shell may have gaps between its marks, so its centre is a mean and needn't be a level. Weight in a distant band can pull a mark far out, and the centre too.", "In reality the 5f states of Pu are much changed by spin–orbit coupling and by correlation, which are left out, so their figures are only a rough guide.", "The shares of the highest filled and the lowest empty state are means over any states that are degenerate with them. Those within 0.3 eV can differ, since a flatter band nearby can outweigh that state.", "The rest of the states lies in shells that aren't named, such as most elements' outer s, or in no orbital, as between the atoms. Most metals' empty p shells aren't projected on, so their neighbours' counts and shares take in part of that weight.", "The d shell of Pu is wide enough to take in part of the neighbours' states, so its weight in the filled states can be too high.", "These states are calculated without spin–orbit coupling, which would split Rb 4p and Sn 5p.", "The remaining notes are on the crystal's structure and ground state.", "A partly filled 5f shell has several states in r²SCAN, and a calculation can end in one that is up to 0.1 eV per atom above the lowest, with another gap and another ranking of the magnetic orders.", "r²SCAN puts the filled 5f levels of plutonium too high and the empty ones too low, so the real gap may be much wider than r²SCAN's.", "With spin–orbit coupling a gap in r²SCAN+rVV10 is usually too narrow, so it needn't be nearer the real one than the gap without.", "r²SCAN+rVV10 can choose the wrong magnetic order, or give one to a crystal that really has none."], "caution": "The crystal's structure or ground state is in some doubt; see the notes after the results.", "values": {"filled_shells": {"Rb 4p": {"electrons_per_atom": 6.0, "centre_eV": -11.73, "lower_mark_eV": -12.1, "upper_mark_eV": -11.6}, "Pu 6d": {"electrons_per_atom": 2.0, "centre_eV": null, "lower_mark_eV": null, "upper_mark_eV": -2.3}, "Pu 5f": {"electrons_per_atom": 5.3, "centre_eV": -0.65, "lower_mark_eV": -2.2, "upper_mark_eV": -0.1}, "Sn 5s": {"electrons_per_atom": 1.6, "centre_eV": -6.48, "lower_mark_eV": -11.0, "upper_mark_eV": -1.3}, "Sn 5p": {"electrons_per_atom": 1.9, "centre_eV": null, "lower_mark_eV": null, "upper_mark_eV": -1.8}, "S 3p": {"electrons_per_atom": 4.7, "centre_eV": -3.04, "lower_mark_eV": -4.6, "upper_mark_eV": -1.9}}, "shares_within_0.3_eV_of_the_valence_band_top_percent": {"Pu 5f": 92, "S 3p": 6, "Pu 6d": 1, "Sn 5p": 1, "the rest": 1}, "shares_within_0.3_eV_of_the_conduction_band_bottom_percent": {"Pu 5f": 85, "S 3p": 6, "Pu 6d": 4, "Sn 5p": 3, "Sn 5s": 1, "the rest": 3}, "shares_of_the_highest_filled_state_percent": {"Pu 5f": 95, "S 3p": 4, "the rest": 1}, "shares_of_the_lowest_empty_state_percent": {"Pu 5f": 73, "Sn 5p": 12, "S 3p": 4, "Sn 5s": 3, "Pu 6d": 2, "the rest": 6}, "other_spins_edge_below_the_valence_band_top_eV": 0.7, "other_spins_edge_above_the_conduction_band_bottom_eV": 0.16, "top_and_bottom_have_opposite_spins": false}, "structure": {"cell": {"a": 8.36, "b": 4.083, "c": 11.329, "beta": 107.1}, "sites": [["Rb", "2e", 0.2175, 0.25, 0.2529], ["Pu", "2e", 0.6393, 0.25, 0.15], ["Sn", "2e", 0.1559, 0.25, 0.5623], ["S", "2e", 0.1158, 0.25, 0.7745], ["S", "2e", 0.5976, 0.25, 0.8997], ["S", "2e", 0.6381, 0.25, 0.3997]], "relaxed_in": "r²SCAN+rVV10", "starting_structure": "a calculated one from the Alexandria database"}, "ground_state": {"method": "r²SCAN+rVV10", "program": "our DFT code", "energy_above_hull_meV_per_atom": 42, "magnetic_order": "ferromagnetic", "kind_of_order_is_decided_in_this_method": false}, "notes_on_the_results": {"notes": ["Part of Pu 6d lies far down, among the s bands, which pull its lower mark down to −13.0 eV, and can pull its centre too, which comes out at −5.24 eV, so neither is given as a value.", "Part of Sn 5p lies far down, among the s bands, which pull its lower mark down to −12.2 eV, and can pull its centre too, which comes out at −4.57 eV, so neither is given as a value.", "The highest energy at which Rb 4p holds most of the states is −11.42 eV, and the next band begins 3.40 eV above that.", "The remaining notes are on the crystal's structure and ground state.", "The ground state's moments on plutonium are the spins alone, without the orbital moments that spin–orbit coupling brings. The real moments on plutonium, and their order, may be quite different, or they may vanish.", "The magnetic order is undecided, since an order that lay near or below parallel spins in rougher runs has no final run on this structure.", "A distortion to a lower symmetry shifts atoms by up to 0.01 Å, which is averaged out in the structure that is given."]}, "run_times": {"this_property": ["Our DFT code, r²SCAN+rVV10 single point with density of states, with its SCF unconverged (48 atoms, 36 k-points, 150-point k-mesh for the density of states, spin-polarised): 35 min on 16 vCPUs (Intel Xeon).", "Our DFT code, r²SCAN+rVV10 single point with density of states (48 atoms, 36 k-points, 150-point k-mesh for the density of states, spin-polarised): 93 min on 32 vCPUs (Intel Xeon).", "Together these used 59 vCPU-hours."]}}